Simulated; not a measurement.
{"formula": "HfNb2Fe", "space_group": "Cmcm", "property": "magnetic ground state among collinear orders", "method": {"name": "r²SCAN", "program": "dft", "known_error": "On metals of V to Ni other than oxides and halides in our tests, it told rightly whether a magnet has a net moment or is an antiferromagnet in 82 of 96, made strong magnets' net moments 14% too large on average, and gave moments to 13 of 22 that have no magnetic order. Its competing phases and elements may have used any of our builds. Put on one zero, their energies agreed within 0.13 meV per atom in nine of ten, but about one magnetic run in fifty ended in another state."}, "notes": ["The moments are spins alone, and a site's is that within a sphere whose radius is about 0.4 of its atom's shortest bond.", "The values with spin–orbit coupling rest on a further run, with no atom moved and the spins started along c. All the others leave it out.", "The polarisation is averaged over about 0.1 eV.", "Moments that are too large can reverse the polarisation's sign, as they do in iron.", "r²SCAN puts the magnetic metals Cr, Fe and Co too low in energy beside many of their compounds, so one that has been made can seem unstable, most of all where that element is among its competing phases.", "In our tests r²SCAN made most magnetic metals' net moments too large, a few by over half. A weak moment can be several times too large, and even a large one may not be real."], "caution": "Some of these results are doubtful; see the notes after them.", "values": {"magnetic_order": "ferromagnetic", "kind_of_order_is_decided_in_this_method": false, "net_moment_μB_per_formula_unit": 0.55, "magnetisation_T": 0.093, "site_moments_μB": {"Hf": -0.03, "Nb": -0.1, "Fe": 0.99}, "spin_polarisation_at_fermi_level_percent": 17, "with_spin_orbit": {"sizes_of_spin_moments_μB": {"Fe": 1.01}, "net_spin_moment_μB_per_formula_unit": 0.64}, "without_it_on_the_same_k_points": {"sizes_of_spin_moments_μB": {"Fe": 1.01}, "net_spin_moment_μB_per_formula_unit": 0.65}, "list_of_orders": [{"order": "parallel spins", "energy_meV_per_magnetic_atom": 0}, {"order": "spins opposed in none of the Fe–Fe pairs at 3.12 Å, none at 4.75 Å and all at 5.30 Å", "energy_meV_per_magnetic_atom": 2.4}, {"order": "spins opposed in none of the Fe–Fe pairs at 3.12 Å, half at 4.75 Å and all at 5.30 Å", "energy_meV_per_magnetic_atom": 5.8}, {"order": "spins opposed in none of the Fe–Fe pairs at 3.12 Å, half at 4.75 Å and none at 5.30 Å", "energy_meV_per_magnetic_atom": 5.9}, {"order": "spins opposed in all of the Fe–Fe pairs at 3.12 Å, half at 4.75 Å and half at 5.30 Å (0.4 μB on Fe)", "energy_meV_per_magnetic_atom": 34}]}, "structure": {"cell": {"a": 3.116, "b": 10.126, "c": 8.792}, "sites": [["Hf", "4c", 0, 0.0827, 0.25], ["Nb", "8f", 0, 0.3666, 0.0497], ["Fe", "4c", 0, 0.7936, 0.25]], "relaxed_in": "r²SCAN", "starting_structure": "a calculated one from the Alexandria database"}, "ground_state": {"method": "r²SCAN", "program": "dft", "energy_above_hull_meV_per_atom": 149}, "notes_on_the_results": {"notes": ["By their coarse meshes of k-points, the list's energies can be several meV off.", "The magnetic order is undecided, since the lowest states are too close to rank with confidence. One of them has opposed spins and no net moment, and the values are for another.", "This is the lowest state found from 18 collinear starts. The list's distances and energies, per Fe, are from rougher runs with fewer k-points, on the structure relaxed from parallel spins. With the full k-points, and relaxed only where that promised a gain, the best other state lies 3.5 meV per Fe higher. The list leaves out further states, from +10.8 up."]}}